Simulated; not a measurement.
{"formula": "Ti5MoIn2", "space_group": "I4/mmm", "property": "magnetic ground state among collinear orders", "method": {"name": "r²SCAN", "program": "dft", "known_error": "On metals with no moment on V to Ni or in an f shell in our tests, it told rightly whether a magnet has a net moment or is an antiferromagnet in 4 of 7, gave moments to 7 of 18 that have no magnetic order, and made weak magnets' moments several times too large. Its competing phases and elements may have used any of our builds. Put on one zero, their energies agreed within 0.13 meV per atom in nine of ten, but about one magnetic run in fifty ended in another state."}, "notes": ["The moments are spins alone, and a site's is that within a sphere whose radius is about 0.4 of its atom's shortest bond.", "A label such as Ti1 counts that element's sites, in the structure's order.", "r²SCAN can give a metal moments that are too large, or that the real one lacks, and can choose the wrong order."], "caution": "Some of these results are doubtful; see the notes after them.", "structure": {"cell": {"a": 4.698, "c": 12.886}, "sites": [["Ti", "2a", 0, 0, 0], ["Ti", "8g", 0, 0.5, 0.1127], ["Mo", "2b", 0, 0, 0.5], ["In", "4e", 0, 0, 0.2506]], "relaxed_in": "r²SCAN", "starting_structure": "a calculated one from the Alexandria database"}, "values": {"magnetic_order": "antiferromagnetic", "kind_of_order_is_decided_in_this_method": true, "net_moment_μB_per_formula_unit": 0.0, "site_moments_μB": {"Ti1": [1.09, -1.09]}, "list_of_orders": [{"order": "the ground state's order (spins opposed in all of the Ti1–Ti1 pairs at 4.69 Å and half at 7.26 Å)", "energy_meV_per_magnetic_atom": -60}, {"order": "spins opposed in half of the Ti1–Ti1 pairs at 4.69 Å and half at 7.26 Å", "energy_meV_per_magnetic_atom": -22}, {"order": "spins opposed in none of the Ti1–Ti1 pairs at 4.69 Å and all at 7.26 Å (0.9 μB on Ti)", "energy_meV_per_magnetic_atom": -4.5}, {"order": "parallel spins", "energy_meV_per_magnetic_atom": 0}]}, "ground_state": {"method": "r²SCAN", "program": "dft", "energy_above_hull_meV_per_atom": 22}, "notes_on_the_results": {"notes": ["By their coarse meshes of k-points, the list's energies can be several meV off.", "Spins are opposed in all of the Ti1–Ti1 pairs at 4.70 Å and in none at 6.64 Å. The spins form alternating (110) layers, 3.3 Å apart.", "This is the lowest state found from five collinear starts. The list's distances and energies, per magnetic atom, are from rougher runs with fewer k-points, on the structure relaxed from parallel spins. With the two compared states relaxed and with the full k-points, this state lies 64 meV per magnetic atom below parallel spins. The list leaves out the state without moments, which lies at +92. The atoms that count as magnetic here are 1/5 of the Ti."]}}